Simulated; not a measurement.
{"formula": "NaSnVCl6", "space_group": "P-31c", "property": "Bader charges", "method": {"name": "r²SCAN+U+rVV10 (U = 1 eV on V), with Bader's analysis of the density", "program": "our DFT code", "known_error": "In our tests on over 100 crystals, our DFT code's and VASP's mean charges of an element differed by 0.01 e in the median, and by about 0.3 e at most, in perchlorates, where our DFT code's match a calculation with all the electrons."}, "notes": ["A Bader charge is not an oxidation state: in a salt it's usually smaller, and in an alloy it also counts how the atoms share the space.", "Our own script averages the atoms' charges, and gives any maximum of the density on a bond between two like atoms of a non-metal or metalloid to those atoms.", "The values leave out spin–orbit coupling.", "The remaining notes are on the crystal's structure and ground state.", "In our tests on five chlorides and bromides, the gap in r²SCAN with a U was up to 1.5 eV too narrow.", "r²SCAN+U+rVV10 can choose the wrong magnetic order, or give one to a crystal that really has none."], "caution": "The crystal's structure or ground state is in some doubt; see the notes after the results.", "values": {"mean_charges_e": {"Na": 0.88, "Sn": 1.4, "V": 1.79, "Cl": -0.68}, "mean_basin_volumes_Å3": {"Na": 8.7, "Sn": 22.5, "V": 9.4, "Cl": 30.5}}, "structure": {"cell": {"a": 6.662, "c": 11.666}, "sites": [["Na", "2c", "1/3", "2/3", 0.25], ["Sn", "2b", 0, 0, 0], ["V", "2d", "2/3", "1/3", 0.25], ["Cl", "12i", 0.0363, 0.3748, 0.6317]], "relaxed_in": "r²SCAN+U+rVV10 (U = 1 eV on V)", "starting_structure": "a calculated one from the Alexandria database"}, "ground_state": {"method": "r²SCAN+U+rVV10", "program": "our DFT code", "energy_above_hull_meV_per_atom": 55, "magnetic_order": "antiferromagnetic", "kind_of_order_is_decided_in_this_method": false}, "notes_on_the_results": {"notes": ["The remaining notes are on the crystal's structure and ground state.", "The magnetic order is undecided, since the lowest states are too close to rank with confidence.", "The gap depends on the order: in r²SCAN+U+rVV10 and on the same k-points, another state, with a net moment of 2.0 μB per formula unit, has a gap that is 0.14 eV narrower."]}, "run_times": {"this_property": ["Our DFT code, r²SCAN+U+rVV10 single point with Bader charges (18 atoms, 144 k-points, spin-polarised): 25 s on 16 vCPUs (AMD EPYC)."]}}